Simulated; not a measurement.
{"material": "amorphous B₅₅C₂₈N₁₇ at 2.530 g/cm³", "nominal_atomic_percent": {"B": 55.0, "C": 28.0, "N": 17.0}, "how_its_cells_were_made": "Learned potentials (NEPs) cooled 6 melts of about 100 atoms (starting temperature 3600 to 4200 K) at 7.9 to 140 K/ps, at the stated density. Of several coolings of each, the amorphous one of lowest energy was annealed by the learned potential PET-MAD. The amorphous ones were 6 from NEP89. VASP, in r²SCAN+rVV10 without spin, then relaxed each glass's atoms at 0 K. Springs hindered gas molecules from forming while it was hot. The density is an input. So fast a quench leaves far more dangling bonds than a real film has, and the composition may really crystallise or unmix.", "cells": 6, "density": {"method": "It's an input.", "g_per_cm3": 2.53}, "pressure": {"method": "The static pressure at that density, in r²SCAN+rVV10 by our DFT code.", "known_error": "It was within 1.5 GPa of VASP's in 19 films. It depends on the quench, and isn't a prediction of a deposited film's stress.", "gpa": 1.8}, "thermal_conductivity": {"method": "Calculated by the harmonic theory of Allen and Feldman, in r²SCAN+rVV10 without spin, by our plane-wave PAW DFT code. That relaxed each cell's atoms again at its volume, to 0.003 eV/Å, and found its force constants by perturbation theory, at 500 eV and the k-point (¼, ¼, ¼). They were interpolated to 4×4×4 wavevectors, with the long-ranged forces of the Born charges. Those forces are left out in cells 2 and 6, where the filled and empty levels at that k-point, which may be a defect's, lie within 0.5 eV, and the levels there are smeared by 0.05 eV. A mode's diffusivity sums its couplings to the others by the heat flux, and we gave that sum's delta function a Gaussian's standard deviation of 2.3 to 2.4 meV, which is four spacings of the lower half of the modes. The modes have Bose–Einstein statistics, and the structure is frozen at every temperature. Anharmonicity, the long free paths of sound waves, any electrons' heat and a film's interfaces are left out.", "known_error": "It failed its check, and can read far too low. For 17 films of silicon nitride, silicon and carbon at room temperature, it gave a median 0.7 of the measured value, and 0.4 to 1.0 for eight in ten. It told them apart no better than one constant does. Hydrogenated silicon came out at a third of the measured value, and a bulk diamond-like carbon at under a tenth. Three carbon films read 0.8 to 1.5 at room temperature, and 0.4 to 0.9 at 100 K.", "numerical_tests": "In tests on ten networks' cells, more k-points moved the value at 300 K by 1% or less, and the Born charges' forces by up to 3%. Twice the atoms raised silicon's by 11%. VASP's force constants, with our own sum, agreed within about 1% in one cell.", "cautions": ["Some of these results are doubtful; see the notes after them."], "at_300_k_w_per_m_k": 1.87, "its_standard_error_over_the_cells": 0.01, "by_cell_at_300_k_w_per_m_k": {"1": 1.84, "2": 1.88, "3": 1.82, "4": 1.86, "5": 1.89, "6": 1.9}, "thermal_diffusivity_at_300_k_mm2_per_s": 0.809, "by_temperature_w_per_m_k": {"100 K": 0.454, "150 K": 0.848, "200 K": 1.24, "250 K": 1.58, "300 K": 1.87, "400 K": 2.28, "500 K": 2.54, "600 K": 2.71}, "notes_on_the_results": {"cautions": ["In every cell, halving or doubling the Gaussian changes the value at 100 K by 20 to 30%."]}}, "minimum_thermal_conductivity": {"method": "Cahill and Pohl's formula, for comparison, with the speeds of sound from Voigt's averages of VASP's r²SCAN+rVV10 elastic constants. For those a learned potential proposed how the ions follow a strain.", "known_error": "For 17 films, the value at 300 K was a median 0.75 of the measured one, and 0.55 to 1.5 for eight in ten. It told them apart no better than one constant does.", "longitudinal_and_transverse_speeds_km_per_s": [12.3, 7.18], "at_300_k_w_per_m_k": 1.9, "at_high_temperature_w_per_m_k": 3.8}, "thermodynamics": {"method": "Our harmonic sums over the same r²SCAN+rVV10 modes of our DFT code, at constant volume.", "known_error": "They weren't checked against measurements. They leave out anharmonicity, expansion, the glass transition and the configurational entropy.", "heat_capacity_j_per_g_k": {"100 K": 0.131, "150 K": 0.309, "200 K": 0.515, "250 K": 0.721, "300 K": 0.912, "400 K": 1.22, "500 K": 1.45, "600 K": 1.61}, "vibrational_entropy_at_300_k_j_per_k_and_mole_of_atoms": 6.3, "zero_point_energy_mev_per_atom": 140.0}, "vibrations": {"method": "Our sums over the same harmonic r²SCAN+rVV10 modes and Allen–Feldman diffusivities of our DFT code, with the cells pooled. A participation ratio is 1 where all atoms share a mode's energy equally.", "known_error": "They weren't checked against measurements. In four cells of various glasses, VASP's wavenumbers agreed within about 5 cm⁻¹ (root mean square). So small a cell describes the lowest band poorly, and overstates a localised mode's participation ratio.", "columns": ["per cent of the modes", "their mean diffusivity in mm²/s", "per cent of the conductivity at 300 K", "their mean participation ratio at Γ", "per cent of the infrared intensity at Γ, by the Born charges of cells 1, 3, 4 and 5"], "by_wavenumber_per_cm": {"0 to 100": [0.3, 4.291, 4.2, 0.09, 0.1], "100 to 200": [2.4, 1.84, 12.2, 0.4, 0.4], "200 to 300": [5.4, 1.065, 14.6, 0.43, 1.3], "300 to 400": [7.6, 0.896, 15.5, 0.49, 1.8], "400 to 500": [9.6, 0.805, 15.4, 0.5, 2.0], "500 to 600": [11.3, 0.741, 14.0, 0.5, 2.9], "600 to 700": [11.4, 0.699, 10.9, 0.51, 4.1], "700 to 800": [9.4, 0.604, 6.2, 0.48, 5.6], "800 to 900": [8.3, 0.469, 3.3, 0.4, 7.9], "900 to 1000": [7.9, 0.342, 1.8, 0.37, 10.3], "1000 to 1100": [8.1, 0.252, 1.0, 0.34, 15.2], "1100 to 1200": [7.9, 0.2, 0.6, 0.3, 20.1], "1200 to 1300": [6.3, 0.157, 0.3, 0.2, 17.4], "1300 to 1400": [3.2, 0.099, 0.1, 0.11, 7.9], "1400 to 1500": [1.0, 0.048, 0.0, 0.07, 2.8], "1500 to 1600": [0.1, 0.004, 0.0, 0.02, 0.2]}}, "dielectric_response": {"method": "Perturbation theory in r²SCAN+rVV10 by our DFT code, on a shifted 2×2×2 mesh, with the ions' part from the harmonic modes at Γ. One soft mode can dominate that part in a cell, so these are medians over cells 1, 3, 4 and 5.", "known_error": "These weren't checked against measurements, and defect levels in a quenched cell's gap can inflate them. In 16 cells the electronic constant was a median 7% above that of a method in VASP, and the static one 11%.", "electronic_dielectric_constant": 8.19, "static_dielectric_constant": 12.8, "mean_born_charges_e": {"B": 1.64, "C": -1.76, "N": -2.38}}, "run_times": ["r²SCAN+rVV10 relaxation, perturbation theory with a field and Allen–Feldman sums in our DFT code, 4 runs (100 atoms): 241 to 437 s each on 16 vCPUs (AMD EPYC).", "r²SCAN+rVV10 relaxation, perturbation theory and Allen–Feldman sums in our DFT code, 2 runs (100 atoms): 277 to 348 s each on 16 vCPUs (AMD EPYC)."]}